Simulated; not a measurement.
{"formula": "Sc4SiN3", "space_group": "P6_3/mmc", "property": "orbital make-up of the electronic states", "method": {"name": "r²SCAN, with Löwdin's projections of the states", "program": "our DFT code", "known_error": "In our tests on 61 crystals, our DFT code and VASP agreed within 0.05 eV on a centre and 1 point on a share nine times in ten, but another choice of orbitals often changes a share by 10 to 60% of itself, and typically moves a centre by 0.1 eV, or by 0.3 for an early metal's d and 0.7 for a metal's p."}, "notes": ["Our DFT code projects the states on free atoms' orbitals, made orthogonal by Löwdin's method, and our own script averages over energy, so counts and shares are approximate.", "A shell's centre is the mean energy of the middle 80% of its filled states, over all its element's atoms, and its marks are the means around their 10% and 90% points. Its count includes its share of the bonds, so a formally empty shell has one too.", "What a shell has below the lowest energy that is counted, as in the 2s bands of N, O and F, is left out, so its count can be short.", "Energies are from the Fermi level, and states are counted down to −12 eV. A shell may have gaps between its marks, so its centre is a mean and needn't be a level. Weight in a distant band can pull a mark far out, and the centre too.", "Densities of states are of both spins, and are converged to about 5%, except beside narrow peaks and in dips. Those at the Fermi level are averaged over about 0.1 eV, so beside a steep edge they take in its tail.", "The rest of the states lies in shells that aren't named, such as most elements' outer s, or in no orbital, as between the atoms. Most metals' empty p shells aren't projected on, so their neighbours' counts and shares take in part of that weight.", "The d shell of Sc is wide enough to take in part of the neighbours' states, so its weight in the filled states and at the Fermi level can be too high."], "values": {"filled_shells": {"Sc 3d": {"electrons_per_atom": 1.6, "centre_eV": -3.39, "lower_mark_eV": -5.4, "upper_mark_eV": -0.8}, "Si 3p": {"electrons_per_atom": 3.0, "centre_eV": -2.59, "lower_mark_eV": -5.9, "upper_mark_eV": -1.1}, "N 2p": {"electrons_per_atom": 4.2, "centre_eV": -3.93, "lower_mark_eV": -5.2, "upper_mark_eV": -2.9}}, "states_at_the_fermi_level_per_eV_per_atom": 0.14, "mean_states_per_eV_per_atom_in_ranges_from_the_fermi_level": {"−1.5 to 0 eV": 0.13, "−0.3 to 0 eV": 0.14, "0 to 0.3 eV": 0.16, "0 to 1.5 eV": 0.3}, "shares_at_the_fermi_level_percent": {"Sc 3d": 76, "Si 3p": 16, "N 2p": 3, "the rest": 5}, "states_at_the_fermi_level_per_eV_per_atom_of_its_element": {"Sc 3d": 0.21, "Si 3p": 0.17, "N 2p": 0.012}}, "structure": {"cell": {"a": 3.2, "c": 23.791}, "sites": [["Sc", "4e", 0, 0, 0.1595], ["Sc", "4f", "1/3", "2/3", 0.0532], ["Si", "2c", "1/3", "2/3", 0.25], ["N", "2a", 0, 0, 0], ["N", "4f", "1/3", "2/3", 0.6108]], "relaxed_in": "r²SCAN", "starting_structure": "a calculated one from the Open Quantum Materials Database"}, "ground_state": {"method": "r²SCAN", "program": "our DFT code", "energy_above_hull_meV_per_atom": 70, "magnetic_order": "none"}, "notes_on_the_results": {"notes": ["Within 1.5 eV of the Fermi level the density of states, per eV and atom and averaged over about 0.1 eV, is highest (0.48) at +0.70 eV. Within 1.5 eV of the Fermi level it is lowest (0.070) at −1.40 eV."]}, "run_times": {"this_property": ["Our DFT code, r²SCAN single point with density of states (16 atoms, 507 k-points, 1,728-point k-mesh for the density of states): 15 s on 16 vCPUs (AMD EPYC)."]}}